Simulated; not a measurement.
{"step": "CH2CHC* → CH2* + CHC*", "covered_by": "Si*, 18 in the cell, or 15.4 a nm²", "face": "CoSi(100)", "about": "Part of a network of reactions for the thermal atomic layer deposition of CoSi on itself. The slab was cut from the crystal at rev-vdW-DF2's lattice (a = 4.419 Å), and is 7.5 Å thick, with its lowest 50% of atoms held and Co and Si outermost. In rev-vdW-DF2 it had the lowest surface energy, by only 1 to 3%, of 29 endings of 6 low-index faces that aren't polar, each in its smallest cell, at chemical potentials midway between those of the film's equilibria with its two neighbouring solids. In rev-vdW-DF2's tests of this slab with Cl, CO and an adatom, a finer k-mesh than the energies' moved an energy of adsorption by up to 0.008 eV (0.5%), a wider cell (where the site was the same) by 0.005 eV (0.3%), and more held layers by 0.01 eV (0.7%), where the percentages are of those energies' mean size. The clean slab has no moment in rev-vdW-DF2, but r²SCAN+rVV10 has a magnetic state that is 20 meV an atom lower, which isn't used.", "method": "Plane-wave PAW DFT in our DFT code. rev-vdW-DF2 made the structures and vibrations, from starts that learned potentials proposed, and r²SCAN+rVV10, optB88-vdW and RPBE are single points on those structures. optB88-vdW is close kin to rev-vdW-DF2, so their agreement shows little. RPBE has no dispersion, so it binds large fragments too weakly, to the slab and to each other. A star marks what is adsorbed. Energies are electronic, with no zero-point energy unless they say so. PET-MAD ran with D3 dispersion. The slab is Co48Si48, with its lowest 48 atoms held, in a cell of 1.17 nm² by 25 Å, with a dipole correction. Its k-mesh is 2×2 shifted for structures and 3×3 for energies, which are extrapolated from a Gaussian smearing of 0.2 eV. Each energy had a search for lower electronic states. rev-vdW-DF2's also tested for a magnet, and the other methods have spin only where it found one. In a bond or a structure the slab's atoms are marked (s) and the layer's (l), and z is from the slab's highest atom under the layer alone. Atoms count as bonded within 1.22 times the sum of their covalent radii plus 0.1 Å, and hollows of different stacking aren't told apart. Wavenumbers are with the slab held still, so by the reduced mass the stretch of a bond to one of its atoms is too low, by up to about half where that atom is much the lighter. The layer is held still too, so the stretch of a heavy atom's bond to one of its light atoms can be several times too low. The layer serves as the surface. Its atoms stay near their places in the lowest arrangement found in which all touch the slab, and none of the slab's moves by over about 1.8 Å. Each energy is taken against that layer alone. Whatever the equation names is added to the whole layer. Whether such a layer would form, or last at a process's temperature, isn't tested here. Each reactant and product is at its lowest found, in a cell of its own with the whole layer.", "the_layer_alone_in_rev-vdW-DF2": {"copies_by_their_bonds": {"Si to 1 Co and 1 Si": 10, "Si to 1 Co and 2 Si": 2, "Si to 2 Co and 2 Si": 2, "Si to 2 Co and 3 Si": 2, "Si to 2 Co and 1 Si": 1, "Si to 1 Co": 1}, "contacts_of_bonding_length_between_copies": {"Si–Si": 27}}, "search": "The learned potential PET-MAD began 18 scans and 40 guesses with the bonds half made, and refined the lowest. DFT tried 1 of its lowest paths, and a lower one may exist. Moves between sites are taken to be faster than the step.", "known_errors": ["Against 15 barriers of small molecules on Ru, Rh, Ir and NiAl, derived from measurements (three are those of functionals that match molecular beams, one of them RPBE), the mean absolute error was 0.41 eV (46% of the mean size) in rev-vdW-DF2, 0.50 (55%) in r²SCAN+rVV10, 0.35 (39%) in optB88-vdW and 0.16 (18%) in RPBE. On average rev-vdW-DF2 put the 7 from the gas 0.56 eV (77%) too low, the 5 splittings on the surface 0.29 eV (31%) too low and the 3 recombinations 0.28 eV (22%) too high. In rev-vdW-DF2, 29 differences between them of over 0.2 eV (0.87 on average) were 58% off, and 86% had the right sign. So rev-vdW-DF2 missed our pass mark (0.2 eV and 25%, with differences under 50% off and 85% right in sign). RPBE met it. Trends between faces are barely tested. No measured case had a halogen, a precursor or a large ligand, or was on Mo or a silicide.", "That check is of clean faces. Among spectators only two values were checked, water's binding among O on Ru and CO's barrier to burning among O on Rh (with 0.44 of a layer, against the measured 0.5), and the mean absolute error was 0.18 eV (20% of the mean size) in rev-vdW-DF2, 0.33 (37%) in r²SCAN+rVV10, 0.18 (21%) in optB88-vdW and 0.27 (30%) in RPBE. These are too few for a pass.", "A lower arrangement may exist. A fragment that is no step's reactant has seldom had such a start.", "Of 161 random states and tops on covered faces, a search twice as long from another seed found one lower by over 0.1 eV for 29 (18%), by 1.12 eV at most, and only a higher one for 25. It found one for 1 of the 2 that had none.", "In 14 random cases with no spin in the narrower cells, VASP's r²SCAN+rVV10 gave the saddles' heights over their two ends within 0.008 eV of this program's on average (1.0% of their mean size), and 0.04 eV at worst."], "outcome": "The top is a saddle that was converged on DFT's forces, with a negative curvature along its mode. DFT relaxations from its two sides gave the structures before and after it. Those could stop at 0.05 eV/Å, so either may be a shelf and no true minimum.", "top_above_the_reactants_eV": {"covered": {"rev-vdW-DF2": 2.54, "r²SCAN+rVV10": 2.56, "optB88-vdW": 2.6, "RPBE": 2.73, "range": "0.19 eV, 7% of their mean size (0.06 eV without RPBE)"}, "clean": {"rev-vdW-DF2": 1.49, "r²SCAN+rVV10": 1.48, "optB88-vdW": 1.53, "RPBE": 1.53}}, "top_above_the_products_eV": {"covered": {"rev-vdW-DF2": 2.77, "r²SCAN+rVV10": 2.76, "optB88-vdW": 2.75, "RPBE": 2.69, "range": "0.08 eV, 3% of their mean size (0.02 eV without RPBE)"}, "clean": {"rev-vdW-DF2": 0.59, "r²SCAN+rVV10": 0.59, "optB88-vdW": 0.7, "RPBE": 0.85}}, "reaction_energy_eV": {"covered": {"rev-vdW-DF2": -0.22, "r²SCAN+rVV10": -0.2, "optB88-vdW": -0.15, "RPBE": 0.04, "range": "0.26 eV, 170% of their mean size (0.07 eV without RPBE)", "signs": "differ, but only by RPBE's"}, "clean": {"rev-vdW-DF2": 0.9, "r²SCAN+rVV10": 0.89, "optB88-vdW": 0.83, "RPBE": 0.67}}, "rise_of_the_top_from_the_clean_face_eV": {"rev-vdW-DF2": 0.76, "r²SCAN+rVV10": 0.78, "optB88-vdW": 0.67, "RPBE": 0.64, "range": "0.14 eV, 20% of their mean size (0.11 eV without RPBE)", "signs": "agree"}, "rates": {"about": "By transition-state theory, at kT/h over the highest in free energy of the top and the two sides, with no tunnelling, diffusion or count of equivalent paths. Where two fragments meet, a constant is per site, and is to be multiplied by both coverages. The adsorbate's atoms vibrate harmonically on a rigid slab, with imaginary modes and those under 50 cm⁻¹ raised to that, which understates the entropy of what is loosely bound. They leave out the layer's own vibrations and the entropy of its arrangements.", "°C": [200, 300, 400], "forward": {"rev-vdW-DF2_zero_point_change_to_the_top_eV": -0.12, "rev-vdW-DF2_prefactor_over_the_top_at_300_°C_per_s": "1.4e+12", "log10_rate_constant_per_s": {"rev-vdW-DF2": [-13.7, -9.2, -6.0], "r²SCAN+rVV10": [-13.9, -9.3, -6.1], "optB88-vdW": [-14.4, -9.7, -6.4], "RPBE": [-15.8, -10.9, -7.4], "range": [2.1, 1.7, 1.4], "range_without_RPBE": [0.7, 0.5, 0.4]}}, "backward": {"rev-vdW-DF2_zero_point_change_to_the_top_eV": -0.07, "rev-vdW-DF2_prefactor_over_the_top_at_300_°C_per_s": "2.2e+13", "log10_rate_constant_per_s": {"rev-vdW-DF2": [-15.5, -10.3, -6.7], "r²SCAN+rVV10": [-15.4, -10.3, -6.7], "optB88-vdW": [-15.3, -10.2, -6.7], "RPBE": [-14.7, -9.7, -6.2], "range": [0.8, 0.6, 0.5], "range_without_RPBE": [0.2, 0.1, 0.0]}}}, "in_rev-vdW-DF2": {"apart": {"CH2CHC*": "C to 3 Si", "CH2*": "C to 2 Si", "CHC*": "C to 1 Co and 2 Si; C to 2 Si"}, "along_the_path": {"before": {"eV_against_the_top_on_the_structures_mesh": -1.27, "parting_C2–C4_Å": 1.53, "bonded": "C to 3 Si; C to 1 Si (×2)"}, "top": {"eV_against_the_top_on_the_structures_mesh": 0.0, "parting_C2–C4_Å": 2.15, "bonded": "C to 3 Si; C to 1 Si; C to 2 Si"}, "after": {"eV_against_the_top_on_the_structures_mesh": -0.44, "parting_C2–C4_Å": 2.75, "bonded": "C to 2 Si (×2); C to 1 Si"}}, "at_the_top": {"bonds_to_the_slab_Å": {"C1–Si(l)": [1.81, 1.97, 2.38], "C2–Si(l)": [1.84], "C4–Si(l)": [1.9, 2.1]}, "own_bonds_Å": {"C1–C2": 1.39, "C2–H3": 1.09, "C4–H5": 1.09, "C4–H6": 1.1}, "bader_charge_e": -2.91, "bader_charges_e": {"C1": -1.4, "C2": -0.68, "H3": 0.08, "C4": -1.03, "H5": 0.04, "H6": 0.06}, "work_function_eV": {"the_layer_alone": 4.58, "with_it": 4.25}, "wavenumbers_cm-1": "304i 203 261 283 398 426 521 569 634 678 822 875 1031 1241 1299 2952 3062 3081", "structure_Å": "C1 0.00 0.00 2.58; C2 1.01 0.57 3.34; H3 1.31 0.42 4.38; C4 1.26 2.70 3.43; H5 1.92 2.70 4.30; H6 0.20 2.85 3.68; Si(l) 1.82 1.38 1.90; Si(l) -1.65 0.27 1.88; Si(l) 0.81 -1.36 1.41; Si(l) 1.73 3.76 1.92"}}, "doubts": ["Some of these results are doubtful; see the notes after them."], "notes_on_the_results": {"doubts": ["CHC* moves distant atoms of the slab or the layer by up to 0.5 Å, so its energy may include a change of the face itself."]}, "run_times": ["a search for a fragment's layers with the learned potential PET-MAD (120 atoms): 4,148 s on 16 vCPUs (AMD EPYC).", "anneals by molecular dynamics, and relaxations with a learned potential, and not DFT (114 atoms): 152 s on one shared H100.", "relaxations with a learned potential, and not DFT (114 atoms): 2 s on one shared H100.", "rev-vdW-DF2 relaxation of a slab in our DFT code, 5 runs (114 atoms): 94 to 194 s each on 16 vCPUs (AMD EPYC).", "rev-vdW-DF2 single point on a slab in our DFT code, with a search for lower electronic states, 4 runs (114 to 120 atoms): 40 to 974 s each on 16 vCPUs (AMD EPYC, Intel Xeon).", "a search for a fragment's poses with the learned potential PET-MAD (120 atoms): 865 s on 16 vCPUs (AMD EPYC).", "a search for a step's saddles with the learned potential PET-MAD (120 atoms): 1,101 s on 16 vCPUs (AMD EPYC).", "rev-vdW-DF2 search for a saddle and its ends in our DFT code, with the learned potential PET-MAD choosing the steps (120 atoms): 716 s on 16 vCPUs (Intel Xeon).", "r²SCAN+rVV10 single point on a slab in our DFT code, with a search for lower electronic states, 2 runs (114 to 120 atoms): 152 to 251 s each on 16 vCPUs (AMD EPYC, Intel Xeon).", "optB88-vdW single point on a slab in our DFT code, with a search for lower electronic states, 2 runs (114 to 120 atoms): 145 to 233 s each on 16 vCPUs (Intel Xeon).", "RPBE single point on a slab in our DFT code, with a search for lower electronic states, 2 runs (114 to 120 atoms): 67 to 122 s each on 16 vCPUs (AMD EPYC, Intel Xeon).", "rev-vdW-DF2 force constants of an adsorbate by finite differences in our DFT code (120 atoms): 880 s on 16 vCPUs (AMD EPYC)."]}